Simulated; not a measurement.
{"formula": "Ba2Ca3Bi4", "space_group": "P2_1/c", "property": "electric field gradients and quadrupole couplings", "method": {"name": "r²SCAN+rVV10", "program": "dft", "known_error": "In our tests on 74 crystals, 83 quadrupole couplings of various elements lay typically 10% from the measured ones, and within 25% four times in five, though small ones can be far off."}, "notes": ["The gradients are for atoms at rest. Vzz is the tensor's principal value of largest size. A coupling is the size of eQVzz/h, for the isotope's tabulated quadrupole moment Q (Stone, IAEA, INDC(NDS)-0833, 2021, and for Bi arXiv:2503.19488). A site's number counts its element's sites in the structure's order. The gradients are calculated with harder PAW data than usual, which can change the gradients at elements other than Bi by about a tenth.", "Spin–orbit coupling is left out, which can move the gradients at and beside Bi. In our tests it moved some heavy elements' by next to nothing, and Bi's in Bi₂Se₃ by over half.", "The remaining notes are on the crystal's structure and ground state.", "The ground state's two gaps alone don't show whether spin–orbit coupling has inverted the bands.", "Without spin–orbit coupling, the gap in r²SCAN+rVV10 of a compound of Pb, Bi or Po can be far wider than the real one, as it is in PbTe and Bi₂Te₃.", "With spin–orbit coupling a gap in r²SCAN+rVV10 is usually too narrow, unless the bands are inverted, so it needn't be nearer the real one than the gap without."], "caution": "Some of these results are doubtful; see the notes after them.", "values": {"sites": {"Ba": {"Vzz_1e21_V_per_m2": 3.01, "asymmetry": 0.69, "isotope": "137Ba", "quadrupole_coupling_size_MHz": 17.2, "highest_NQR_line_MHz": 9.26}, "Ca1": {"Vzz_1e21_V_per_m2": -2.01, "asymmetry": 0.9, "isotope": "43Ca", "quadrupole_coupling_size_MHz": 1.98, "highest_NQR_line_MHz": 0.387}, "Ca2": {"Vzz_1e21_V_per_m2": -1.52, "asymmetry": 0.49, "isotope": "43Ca", "quadrupole_coupling_size_MHz": 1.5, "highest_NQR_line_MHz": 0.313}, "Bi1": {"Vzz_1e21_V_per_m2": 22.7, "asymmetry": 0.77, "Vzz_axis": "at 69° to its shortest bond (to Ca)", "isotope": "209Bi", "quadrupole_coupling_size_MHz": 232, "highest_NQR_line_MHz": 36.8}, "Bi2": {"Vzz_1e21_V_per_m2": 99.8, "asymmetry": 0.04, "Vzz_axis": "towards a neighbouring Bi", "isotope": "209Bi", "quadrupole_coupling_size_MHz": 1018, "highest_NQR_line_MHz": 170}}}, "structure": {"cell": {"a": 8.363, "b": 9.279, "c": 8.704, "beta": 108.44}, "sites": [["Ba", "4e", 0.305, 0.1789, 0.445], ["Ca", "2a", 0, 0, 0], ["Ca", "4e", 0.2331, 0.64, 0.2166], ["Bi", "4e", 0.0165, 0.6469, 0.8401], ["Bi", "4e", 0.4138, 0.5404, 0.6326]], "relaxed_in": "r²SCAN+rVV10", "starting_structure": "a calculated one from the Alexandria database"}, "ground_state": {"method": "r²SCAN+rVV10", "program": "dft", "energy_above_hull_meV_per_atom": 0, "magnetic_order": "none"}, "notes_on_the_results": {"notes": ["By Löwdin's projections, Bi1's p orbital along the axis of Vzz holds 1.31 electrons, and the two across it 1.38 each on average; Bi2's p orbital along the axis of Vzz holds 0.95 electrons, and the two across it 1.43 each on average. These counts move charge from anions to cations, so they compare only between sites with like neighbours, and to about 0.03 electron. In our tests such counts followed large changes of a gradient, but not always those of about 10%.", "Where the asymmetry is near 1, Vzz's sign and axis say little."]}, "run_times": {"this_property": ["r²SCAN+rVV10 single point with electric field gradients (18 atoms, 60 k-points, 800 eV cutoff): 81 s on 16 vCPUs (AMD EPYC).", "r²SCAN+rVV10 single point (18 atoms, 60 k-points): 24 s on 16 vCPUs (AMD EPYC).", "Together these used 28 vCPU-minutes."]}}